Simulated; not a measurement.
{"material": "amorphous Hf₈₃Ti₉Ta₈ oxide", "nominal_atomic_percent": {"Hf": 27.3, "O": 67.11, "Ta": 2.63, "Ti": 2.96}, "how_its_cells_were_made": "The learned potential PET-MAD-S 1.6 cooled 6 melts of about 99 atoms (starting temperature 4000 to 4400 K) at 88 to 290 K/ps, with its pressure corrected to DFT's, to 45% of their starting temperature, and then to 300 K in a few ps. VASP, in r²SCAN+rVV10 without spin, then relaxed each glass's atoms and volume at 0 K. Springs kept the hot anions from pairing. So fast a quench leaves more disorder than a real glass has, and the composition may really crystallise or unmix.", "cell": "Number 1 of 6. One cell's values scatter about the glass's.", "atoms_in_the_cell": {"Hf": 27, "O": 65, "Ta": 2, "Ti": 3}, "structure": {"method": "A learned potential's quench, last relaxed in r²SCAN+rVV10 by our DFT code.", "cubic_cell_side_angstrom": 10.586, "positions_angstrom": {"Hf": [[5.94, 9.61, 7.09], [1.73, 6.57, 3.15], [9.19, 4.61, 6.27], [9.65, 7.09, 10.41], [8.56, 10.25, 10.03], [8.66, 6.2, 3.45], [3.5, 9.71, 2.07], [5.04, 6.15, 4.63], [6.51, 5.1, 1.42], [6.35, 0.95, 2.17], [5.91, 2.95, 5.61], [8.84, 3.2, 0.48], [5.96, 3.02, 9.53], [3.94, 6.26, 0.21], [3.34, 1.2, 7.69], [1.65, 6.15, 7.57], [0.09, 9.31, 2.08], [4.08, 2.96, 2.54], [4.98, 6.14, 7.72], [6.97, 8.33, 1.71], [9.2, 2.85, 3.53], [8.05, 1.47, 7.5], [1.09, 4.31, 0.6], [3.01, 8.77, 5.53], [0.7, 3.01, 8.23], [2.56, 3.73, 5.49], [8.27, 7.48, 7.28]], "O": [[9.93, 5.1, 0.12], [3.33, 5.28, 6.7], [9.79, 4.67, 4.31], [4.27, 0.99, 1.86], [5.75, 6.94, 0.67], [7.87, 1.84, 9.75], [9.41, 3.03, 7.6], [1.51, 9.5, 8.33], [10.28, 0.27, 0.6], [4.46, 4.22, 4.39], [6.36, 7.6, 8.06], [6.36, 0.88, 6.29], [9.07, 5.82, 7.93], [0.7, 7.09, 9.02], [3.94, 9.97, 7.03], [4.93, 4.91, 9.38], [5.7, 2.2, 3.69], [8.24, 1.89, 1.91], [0.71, 4.58, 6.64], [1.94, 1.57, 9.14], [7.27, 8.82, 5.87], [1.85, 8.56, 2.63], [9.78, 8.62, 6.5], [2.1, 5.91, 1.25], [7.39, 4.39, 10.34], [3.24, 10.1, 4.09], [1.75, 2.24, 6.73], [0.16, 1.94, 4.41], [7.59, 0.34, 3.73], [8.02, 4.34, 2.52], [9.8, 0.46, 8.46], [0.06, 2.62, 10.18], [3.49, 7.23, 3.96], [1.49, 0.46, 2.33], [8.0, 3.11, 5.32], [8.13, 8.29, 3.44], [10.3, 9.89, 3.94], [2.41, 2.77, 1.11], [4.44, 4.89, 1.71], [4.71, 7.66, 6.13], [9.16, 0.46, 6.07], [10.43, 3.33, 1.95], [1.48, 10.35, 5.87], [7.22, 10.32, 8.41], [8.34, 6.35, 5.5], [1.69, 4.5, 9.19], [4.67, 1.58, 9.05], [4.14, 2.59, 6.48], [3.45, 8.16, 0.51], [2.41, 10.23, 0.14], [6.92, 10.18, 0.68], [1.65, 7.41, 6.02], [6.68, 3.04, 7.66], [5.8, 2.85, 1.11], [8.12, 6.56, 1.33], [5.95, 5.16, 6.25], [2.78, 2.21, 4.03], [8.92, 8.81, 0.98], [8.81, 8.37, 9.11], [6.44, 6.31, 3.27], [0.65, 8.21, 0.43], [1.92, 4.8, 3.94], [5.44, 9.35, 2.55], [10.39, 7.07, 2.86], [3.27, 6.99, 8.82]], "Ta": [[8.56, 9.77, 4.73], [1.39, 1.21, 0.41]], "Ti": [[1.99, 8.45, 9.75], [0.11, 10.02, 7.15], [1.54, 0.82, 4.22]]}}, "density": {"method": "The volume that VASP's r²SCAN+rVV10 gave after the learned potential's quench.", "known_error": "It was 4% from the measured density (root mean square) in 45 oxide glasses and dense films.", "g_per_cm3": 8.91}, "thermal_conductivity": {"method": "Calculated by the harmonic theory of Allen and Feldman, in r²SCAN+rVV10 without spin, by our plane-wave PAW DFT code. That relaxed the cell's atoms again at its volume, to 0.003 eV/Å, and found its force constants by perturbation theory, at 500 eV and Γ. They were interpolated to 4×4×4 wavevectors, with the long-ranged forces of the Born charges. A mode's diffusivity sums its couplings to the others by the heat flux, and we gave that sum's delta function a Gaussian's standard deviation of 1.2 meV, which is four spacings of the lower half of the modes. The modes have Bose–Einstein statistics, and the structure is frozen at every temperature. Anharmonicity, the long free paths of sound waves, any electrons' heat and a film's interfaces are left out.", "known_error": "It usually reads low, and it failed its check on films. For about 55 bulk oxide glasses at room temperature, it gave a median 0.8 of the measured value, and 0.65 to 1.1 for eight in ten. About a quarter of those were measured as diffusivities, which we multiplied by our own heat capacities. For 19 oxide and nitride films the median was 0.8 too, but that range was 0.5 to 1.6, and it predicted the changes between one laboratory's films no better than assuming none. In–Zn and In–Ga–Zn oxides read 0.45 to 0.75, and no oxide of Hf or Zr could be checked. Other temperatures are nearly unchecked, and the cold values can be much lower still, as Si₃N₄'s was at 100 K.", "at_300_k_w_per_m_k": 0.877, "along_x_y_and_z_at_300_k_w_per_m_k": [0.886, 0.862, 0.882], "by_temperature_w_per_m_k": {"100 K": 0.42, "150 K": 0.584, "200 K": 0.712, "250 K": 0.807, "300 K": 0.877, "400 K": 0.965, "500 K": 1.01, "600 K": 1.04}}, "dielectric_response": {"method": "Perturbation theory in r²SCAN+rVV10 by our DFT code, on a shifted 2×2×2 mesh, with the ions' part from the harmonic modes at Γ. One soft mode can dominate that part in a cell.", "known_error": "These weren't themselves checked against measurements. In 356 oxide cells both constants were a median 2% above those of a method in VASP, whose static constant erred by about 25% against measured oxides. That one was 1.6 to 1.8 times too high for five of nine films with much La or Zr, and only 0.4 to 0.6 of the four highest measured constants, those of Nb₂O₅, SrTa₂O₆, LaLuO₃ and a bismuth borate.", "electronic_dielectric_constant": 4.53, "static_dielectric_constant": 22.7, "mean_born_charges_e": {"Hf": 5.05, "O": -2.52, "Ta": 6.11, "Ti": 5.07}}, "notes_on_the_results": {"remarks": ["1 of the 6 melts showed Bragg peaks at first, and ended amorphous only when cooled again, faster."]}, "run_times": ["r²SCAN+rVV10 relaxation, perturbation theory with a field and Allen–Feldman sums in our DFT code (97 atoms): 853 s on 16 vCPUs (AMD EPYC)."]}